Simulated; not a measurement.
{"property": "core-level binding energies and their shifts (XPS)", "surface": "bare Si(100), with buckled dimers (p(2×2))", "species": "H2Se (hydrogen selenide), after a reaction on the surface. It is split into HSe (bonded to the surface's Si) and H (bonded to the surface's Si). Within the adsorbate 1 Se–H bond opened.", "series": ["Core levels of the products of the adsorption of the hydrides of Ge, As, Se and Br on bare Si(100), with buckled dimers (p(2×2)), changing the element", "Core levels of the products of the adsorption of the hydrides of group 16 on bare Si(100), with buckled dimers (p(2×2)), changing the element", "Core levels of the products of the adsorption of H2Se on Si(100), changing how the surface is ended"], "slab": "The slab was cut from the bulk crystal, with 7 atomic layers and an H-capped back. The lowest 2 layers and their H are held. Here its cell has 56 Si, 18 H and Se in all, on 1.18 nm², which makes 0.85 of the added species per nm². The p(2×2) buckling stands in for the real face's closely related c(4×2).", "definition": "A binding energy is the energy that takes one electron out of that atom's core shell, with the other electrons relaxed and the nuclei held, as in the main line of an X-ray photoelectron spectrum (XPS). It counts from the clean face's vacuum level, with the substrate's own lines held where they are on the clean face, as spectra are aligned in practice. A measured spectrum counts from the sample's Fermi level, and so lies several eV lower, so it's the distances between the lines here, the substrate's included, that compare with one. A shift is this line less the other, so that a positive one is a higher binding energy. Its initial-state part is the change in the depth of the shell's Kohn–Sham level without a hole, and its final-state part is the rest, which is negative where the hole is better screened. Satellites, multiplets and vibrations are left out.", "method": "Plane-wave PAW DFT in VASP 6.6.1, in r²SCAN, HSE06 and PBEsol, all on that one structure, with a cutoff of 450 eV, real-space projectors, Gaussian smearing of 0.05 eV, a shifted 2×2 mesh, and the Coulomb kernel cut off across the vacuum. The PAW files are Si_GW, H and Se_GW. Each energy is the difference of two self-consistent total energies, with and without the hole (ΔSCF). The hole is spherical and has no spin, and the rest of the core is frozen. The runs have no spin. The electron leaves the slab. Our own classical correction turns the thin slab, with a hole in every cell, into a thick solid with one hole. It treats the hole as a charge in a layered dielectric (after Komsa and Pasquarello, Phys. Rev. Lett. 110, 095505, 2013), whose permittivity is the slab's own answer to a field in r²SCAN. With a hole the bands' fillings are held, with few or no empty bands, so VASP's warnings of too few bands and of their order are expected. The energy is minimised until a step gains under 3 meV, or for at most 16 steps (twice, if those still gain over 30), in PBEsol from the ground state's orbitals, and then in each other functional from the last one's. That aims at the state which grows out of the ground state, though where the hole pulls an empty level down, electrons can drift into it. HSE06 took one point of that mesh, plus r²SCAN's change from there to the whole mesh. Charges are Bader's, from critic2, and count the hole's own. They're only a rough guide to a shift, since a hole makes its atom's basin swell, and the border between two atoms of one element moves easily. So a species' gain of Bader electrons overstates what the hole draws from the slab, most of all where its atom is bonded to the surface. A bond here is a distance within about 0.4 Å of the sum of two covalent radii.", "scale": "The calculation gives only differences, so each functional is made to match one measured line of each element, which no shift depends on: Se 3d5/2 at 53.1 eV from the Fermi level in 2H-NbSe₂ (as given by Merentsov et al., 2023), with HSE06 made to match r²SCAN on H2Se gas instead; Si 2p3/2 at 107.1 eV in SiH4 gas (our estimate from the 107.3 eV that Ozaki et al., 2016 give for Si 2p, which we take for the doublet's centre). ", "known_errors": "Our lab check was on bare and ended faces of Si, Ge, diamond and SiC, small organic molecules on Si and Ge, and bare III–V faces. r²SCAN missed 31 measured shifts between two lines of one element in one sample by 0.12 eV on average, or 25% of their mean size (HSE06 by 0.12 eV and PBEsol by 0.14 eV), and by 0.6 at most, and had the right sign in 24 of the 25 of 0.2 eV or more. It missed 6 distances between lines of unlike elements by 0.17 eV on average, or 0.06% (HSE06 by 0.16 eV and PBEsol by 0.24 eV), and by 0.3 at most. In a change of those from one species or surface to another it missed by 0.23 eV, or 25% of the changes' mean size. That met our own marks. It had no case like this one, with such a species on this sort of substrate, so these values' errors may be larger. The scale of Se is set in a metallic crystal, and carries over to other materials less well. On such scales r²SCAN's binding energies of gases were off from measurements by -0.1 to +0.1 eV for Sn, -1.2 to -0.3 eV for Ti, -1.1 to -0.3 eV for Cr, +0.3 to +0.4 eV for Fe and +0.2 to +0.9 eV for Co (at most 0.3%), and no other element was tested. A distance between such a line and another element's has that error too, and shifts between like compounds should be surer. On the molecules by which we chose the PAW files, r²SCAN's shifts differed on average from those of all-electron PySCF, whose whole core relaxes, by 0.03 eV for Se (2%; 2 molecules; 0.03 eV in the final-state part alone) and 0.18 eV for Si (7%; 6 molecules; 0.11 eV in the final-state part alone). In tests on a few insulators and semiconductors, a line moved by 0.03 eV on average and 0.16 at most with the holes twice as far apart, at the same coverage (21 holes, in PBEsol); by 0.03 eV on average and 0.10 at most with a thicker slab (9 holes, in PBEsol); by 0.01 eV on average and 0.08 at most with a finer k-mesh (15 holes, in PBEsol); by 0.03 eV on average and 0.13 at most with a cutoff of 600 eV and exact projectors (9 holes, in r²SCAN). No shift of a surface species from a free molecule was checked against measurements, and such a one also has the error of the face's vacuum level. The lines are for this coverage, and include the field of the species in the other cells. In three PBEsol tests outside metals, a quarter of the coverage moved a line by 0.14 to 0.37 eV, or 14 to 27% of the species' change to the vacuum level. A line also depends on its structure: bonds 0.02 Å shorter moved one molecule's Hf 4f by 0.22 eV.", "substrate": {"about": "Its own lines are of a hole on one atom near the clean slab's middle, which is only 4 Å under its outermost atoms, moved by their initial-state shifts to the mean of that element's atoms there.", "binding_energy_eV": {"Si 2p3/2": {"r²SCAN": 104.24, "HSE06": 104.29, "PBEsol": 104.34}}, "standard_deviation_of_those_atoms'_levels_in_r²SCAN_eV": {"Si": 0.17}, "electronic_permittivity_in_the_slab's_middle_in_r²SCAN": 12.9, "change_of_the_vacuum_level_from_the_clean_face's_in_r²SCAN_eV": 0.04}, "lines": [{"line": "Se 3d5/2", "atom": "Se1", "which_is": "Se in HSe, bonded to H, and to Si of the surface", "atoms_like_it_with_itself": 1, "bond_lengths_ang": {"H": [1.47], "surface Si": [2.3]}, "height_over_the_clean_face's_outermost_heavy_atom_ang": 1.9, "binding_energy_eV": {"r²SCAN": 59.56, "HSE06": 59.53, "PBEsol": 59.29}, "shifts": [{"from": "free H2Se's Se bonded to 2 H", "eV": {"r²SCAN": -2.91, "HSE06": -2.94, "PBEsol": -2.92}, "initial-state_part_in_r²SCAN_eV": -0.04, "final-state_part_in_r²SCAN_eV": -2.87}], "in_r²SCAN": {"bader_charge_without_and_with_the_hole_e": [-0.49, -0.18], "species'_gain_of_bader_electrons_with_the_hole": 0.4, "correction_for_the_hole's_images_already_included_eV": 2.57}}, {"line": "Si 2p3/2", "atom": "Si2", "which_is": "surface Si bonded to 3 Si, and to Se of the species", "atoms_like_it_with_itself": 1, "bond_lengths_ang": {"Si": [2.36, 2.36, 2.44], "species Se": [2.3]}, "height_over_the_clean_face's_outermost_heavy_atom_ang": -0.3, "binding_energy_eV": {"r²SCAN": 104.51, "HSE06": 104.54, "PBEsol": 104.6}, "shifts": [{"from": "the substrate's own line", "eV": {"r²SCAN": 0.26, "HSE06": 0.25, "PBEsol": 0.26}, "initial-state_part_in_r²SCAN_eV": 0.2, "final-state_part_in_r²SCAN_eV": 0.06}], "in_r²SCAN": {"bader_charge_without_and_with_the_hole_e": [0.5, -0.85], "correction_for_the_hole's_images_already_included_eV": 2.35}}, {"line": "Si 2p3/2", "atom": "Si3", "which_is": "surface Si bonded to H and 3 Si", "atoms_like_it_with_itself": 1, "bond_lengths_ang": {"H": [1.49], "Si": [2.35, 2.35, 2.38]}, "height_over_the_clean_face's_outermost_heavy_atom_ang": -0.3, "binding_energy_eV": {"r²SCAN": 104.6, "HSE06": 104.68, "PBEsol": 104.63}, "shifts": [{"from": "the substrate's own line", "eV": {"r²SCAN": 0.36, "HSE06": 0.39, "PBEsol": 0.29}, "initial-state_part_in_r²SCAN_eV": 0.16, "final-state_part_in_r²SCAN_eV": 0.2}], "in_r²SCAN": {"bader_charge_without_and_with_the_hole_e": [0.73, -0.71], "correction_for_the_hole's_images_already_included_eV": 2.3}}], "agreement_of_the_functionals": {"shifts_whose_sign_they_agree_on": 3, "shifts_whose_sign_they_disagree_on": 0, "their_mean_span": "0.05 eV, or 4% of the shifts' mean size"}, "clean_face's_top_atoms'_binding_energies_in_r²SCAN_eV": ["Si bonded to 3 Si, 0.0 Å deep: 103.74", "Si bonded to 4 Si, 1.5 Å deep: 104.27", "Si bonded to 3 Si, 0.7 Å deep: 104.46"], "structure": {"about": "In Å, with z along the outward normal. The atoms with lines are numbered, and the rest of the species and the slab's nearest atoms follow.", "cell_ang": [[10.872, 0.0, 0.0], [0.0, 10.872, 0.0], [0.0, 0.0, 22.0]], "atoms": ["Se1 0.00 0.00 0.00", "Si2 -0.63 0.57 -2.14", "Si3 2.13 3.25 -2.18", "H 0.97 -1.01 -0.46", "H 2.41 3.04 -0.74", "Si 1.19 1.44 -3.36", "Si 3.92 4.16 -3.40", "Si -1.56 -1.24 -3.34", "Si 0.46 4.90 -2.60", "Si -2.35 2.29 -1.87", "Si 3.05 7.76 -1.90", "Si -0.06 2.79 -4.83", "Si -2.79 0.04 -4.86", "Si 2.62 5.48 -4.89"]}, "run_times": ["the ground state of a slab in VASP, in PBEsol and then r²SCAN, with its answer to a field (75 atoms): 311 s on 16 vCPUs (AMD EPYC).", "the ground state of a slab in VASP, in PBEsol and then r²SCAN and then HSE06 (75 atoms): 379 s on 16 vCPUs (Intel Xeon).", "a core hole of a slab in VASP, in PBEsol and then r²SCAN, 3 runs (75 atoms): 161 to 204 s each on 16 vCPUs (AMD EPYC).", "a core hole of a slab in VASP, in PBEsol and then r²SCAN and then HSE06, 3 runs (75 atoms): 416 to 421 s each on 16 vCPUs (AMD EPYC)."]}